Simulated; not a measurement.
{"formula": "Mg2V2O7", "space_group": "P-1", "property": "Seebeck coefficient against doping and temperature", "of": {"carriers": "holes"}, "method": {"name": "Boltzmann equation at a constant relaxation time, on HSE06's bands with spin–orbit coupling", "program": "The DFT code and BoltzTraP2 26.3.1", "known_error": "In our only tests with gaps over 1 eV in r²SCAN, on three oxides and TiCoSb, whose gaps reach 2.2 eV, it fell short of all 14 measured coefficients, typically by a third. Our tests had bands that were fitted to HSE06's levels at fewer k-points. Our checks add no k-points between the lines that a note describes, so a value can occasionally be off by several times what they show, above all where many bands cross near an edge, as in a supercell."}, "notes": ["Each mass is that of one parabolic band with as many holes and the same conductivity or Seebeck coefficient.", "The values without an axis are for grains of all orientations side by side. In so low a symmetry the axes are the conductivity's principal ones, which are found anew at each doping and temperature.", "While one sign of carrier conducts, the coefficient depends on how the relaxation time changes with energy, and not on its length. The second set of values has scattering in proportion to the density of states, which in doped crystals missed measurements by more, nearly always falling short, and sometimes had the wrong sign.", "Doping only moves the Fermi level in the static crystal's bands, which is crude at 10²¹ per cm³. Phonon drag and polarons are left out, and whether the crystal can be so doped or so heated isn't calculated.", "The remaining notes are on the crystal's structure and ground state.", "A real form can lie above another if it is made at high pressure or temperature. DFT can also misrank two forms, as r²SCAN puts rutile above anatase, and hcp Co above bcc.", "In our tests on thirteen oxides of pentavalent V, the gap in r²SCAN was from 13% narrower than the measured one to 30% wider, and more often wider."], "caution": "Some of these results are doubtful; see the notes after them.", "structure": {"cell": {"a": 4.93, "b": 5.407, "c": 10.593, "alpha": 101.01, "beta": 102.38, "gamma": 98.56}, "sites": [["Mg", "2i", 0.012, 0.2896, 0.084], ["Mg", "2i", 0.0738, 0.2869, 0.5832], ["V", "2i", 0.3575, 0.2905, 0.8634], ["V", "2i", 0.4621, 0.1524, 0.3598], ["O", "2i", 0.1325, 0.4599, 0.7863], ["O", "2i", 0.1925, 0.0784, 0.933], ["O", "2i", 0.2095, 0.0543, 0.4379], ["O", "2i", 0.2642, 0.6147, 0.5402], ["O", "2i", 0.2929, 0.5813, 0.0449], ["O", "2i", 0.317, 0.2636, 0.2345], ["O", "2i", 0.3981, 0.1193, 0.7096]], "relaxed_in": "r²SCAN", "starting_structure": "a measured one from the Crystallography Open Database"}, "values": {"net_doping_per_cm3": [1e+18, 1e+19, 1e+20, 1e+21], "seebeck_coefficient_microvolt_per_K": {"300 K": [715, 517, 324, 151], "600 K": [808, 610, 412, 218], "900 K": [850, 651, 453, 256]}, "seebeck_coefficient_with_scattering_by_density_of_states_microvolt_per_K": {"300 K": [609, 411, 217, 59], "600 K": [732, 534, 337, 151], "900 K": [797, 599, 401, 210]}, "seebeck_coefficient_by_axis_microvolt_per_K": {"best conducting": {"300 K": [712, 514, 321, 150], "600 K": [807, 609, 411, 218], "900 K": [847, 648, 450, 253]}, "second": {"300 K": [704, 506, 312, 138], "600 K": [799, 601, 403, 210], "900 K": [846, 647, 449, 253]}, "third": {"300 K": [746, 548, 354, 179], "600 K": [823, 624, 426, 229], "900 K": [863, 664, 466, 269]}}, "conductivity_over_relaxation_time_1e18_per_ohm_m_s": {"300 K": [0.0048, 0.048, 0.46, 3.7], "600 K": [0.0027, 0.026, 0.26, 2.4], "900 K": [0.0019, 0.019, 0.19, 1.7]}, "conductivity_over_relaxation_time_by_axis_1e18_per_ohm_m_s": {"best conducting": {"300 K": [0.0067, 0.067, 0.65, 5.1], "600 K": [0.0037, 0.036, 0.36, 3.3], "900 K": [0.0026, 0.026, 0.25, 2.4]}, "second": {"300 K": [0.0052, 0.052, 0.5, 3.8], "600 K": [0.0026, 0.026, 0.26, 2.3], "900 K": [0.0018, 0.018, 0.18, 1.7]}, "third": {"300 K": [0.0025, 0.025, 0.24, 2.2], "600 K": [0.0017, 0.017, 0.17, 1.5], "900 K": [0.0013, 0.012, 0.12, 1.2]}}, "fermi_level_below_the_valence_band_top_eV": {"300 K": [-0.15, -0.09, -0.03, 0.04], "600 K": [-0.38, -0.26, -0.14, -0.01], "900 K": [-0.62, -0.44, -0.26, -0.08]}, "conductivity_mass_in_electron_masses": {"300 K": [5.8, 5.9, 6.1, 7.7], "600 K": [11, 11, 11, 12], "900 K": [15, 15, 15, 16]}, "seebeck_mass_in_electron_masses": {"300 K": [5.6, 5.6, 5.7, 6.2], "600 K": [5.7, 5.7, 5.7, 5.6], "900 K": [5.3, 5.3, 5.3, 5.1]}, "highest_power_factor_over_relaxation_time_1e10_W_per_m_K2_s": {"300 K": 8.5, "600 K": 11, "900 K": 11}, "doping_at_that_power_factor_per_cm3": {"300 K": 8e+20, "600 K": 1e+21, "900 K": 1e+21}, "seebeck_coefficient_at_that_power_factor_microvolt_per_K": {"300 K": 167, "600 K": 218, "900 K": 256}, "gap_of_these_bands_eV": 4.31}, "ground_state": {"method": "r²SCAN", "program": "dft", "energy_above_hull_meV_per_atom": 9, "magnetic_order": "none"}, "notes_on_the_results": {"notes": ["The holes are so heavy that they may hop rather than move in bands, which the calculation assumes.", "HSE06's levels were calculated at every k-point. A rough fit to them, from r²SCAN's bands, served only to choose the first of those k-points.", "The bands have a gap of 4.31 eV, against a gap of 3.12 eV in r²SCAN with spin–orbit coupling.", "Within 0.3 eV of their top, the valence bands have maxima at Γ (one valley), at a point near k = (0.19, 0.18, −0.5) (2 valleys, 0.08 eV lower), at the zone-boundary point k = (0, 0, 0.5) (one valley, 0.17 eV lower) and at a point near k = (−0.48, 0.12, 0.36) (2 valleys, 0.30 eV lower). Here k is in the reciprocal axes of the conventional cell. Valleys with a barrier of under 15 meV between them count as one. Where two bands cross, the interpolation can make the crossing look like a valley.", "The sums count the calculated bands' states within 1.2 eV of the band edges, with BoltzTraP2's limit on the Fermi function's argument (fd._FD_XMAX) set to 60. For the second set, our script finds the mean squared velocity at each energy in bins of 0.005 meV, on up to eight randomly shifted k-meshes.", "BoltzTraP2 interpolated the bands from 374 k-points that symmetry leaves distinct, and misses further points near the edges by about 1 meV. The crystal's lattice planes lie up to 10.1 Å apart, so each k-point near a band edge was put on a line of 12 across the zone, at right angles to those planes. As a check, the sums were repeated with lines of half as many, and with a Fourier series that is smoother from one line to the next, each time with other random shifts. That changes the given tables of Seebeck coefficients and conductivities by 4% or less, with a coefficient's size taken as at least 86 μV/K and at most 500.", "The highest power factor is sought among the dopings of 10¹⁷ to 10²¹ per cm³ that give the coefficient the carriers' own sign, and leave the Fermi level within 0.5 eV of the gap. At 600 and 900 K it is still rising at one of those limits.", "The remaining notes are on the crystal's structure and ground state.", "The crystal lies 9 meV per atom above another structure of this formula, a measured one (COD 9009746) in space group P2_1/c."]}, "run_times": {"this_property": ["r²SCAN+SOC single point with band energies, 5 runs (22 atoms, 40 k-points): from 15 s (bands at 10 k-points) to 24 s (bands at 42 k-points) on 16 vCPUs (AMD EPYC), summing to 99 s.", "Gaussian-process model of a hybrid's correction to the bands, 4 runs: 1 to 3 s each on 4 vCPUs (AMD EPYC), summing to 9 s.", "HSE06+SOC single point with band energies, 12 runs (22 atoms, 18 k-points, light settings): from 71 s (bands at 9 k-points) to 14 min (bands at 57 k-points) on 32 vCPUs, summing to 85 min.", "BoltzTraP2, band interpolation and Boltzmann transport, 3 runs (22 atoms, 20 bands): from 36 s (188 irreducible k-points) to 40 s (374 irreducible k-points) on 4 vCPUs (AMD EPYC), summing to 1.9 min.", "BoltzTraP2, band interpolation and search for valleys (22 atoms, 20 bands, 92 irreducible k-points): 4 s on 4 vCPUs (AMD EPYC).", "Together these used 46 vCPU-hours."]}}